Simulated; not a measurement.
{"formula": "Bi2CuSbO6", "space_group": "P2_1/c", "property": "point defect", "of": {"defect": "Mg on Cu's site"}, "method": {"name": "r²SCAN supercell at one k-point, searched from several starting structures in PBEsol, relaxed in VASP, given its energies by single points in our DFT code, corrected for its size, and set against HSE06's band edges", "program": "VASP 6.6.1 for the supercells' structures, with our DFT code for their energies, our DFT code for the band edges and the permittivity, and pydefect 0.10.1 for the correction", "known_error": "Twenty donors' levels were 0.15 eV from measured ones on average, but the seven deeper than 0.1 eV were 0.4 off and the worst 1.4; formation energies were 0.5 eV off for Schottky and Frenkel pairs, nearly all in halides, and a like calculation of neutral oxygen vacancies was 0.8 eV off. All those tests but the oxygen vacancies' had VASP's energies for the supercells, and not our DFT code's. The cells weren't relaxed again in our DFT code, which would usually change the energies only slightly."}, "notes": ["Charges from +1 to −1 were calculated, in a supercell of 80 atoms whose images lie 11.1 Å apart. There, at one mean-value k-point, away from Γ, VASP relaxed twelve defect structures with PBEsol, and then, with r²SCAN, the best at each charge that the defect held. A relaxation stops, often at its first step in the second functional, once it is predicted to gain under 4 meV more in the first or 8 meV in the second, and that gain is counted. One that runs out of steps may have up to 50 meV left. The size correction (after Kumagai and Oba) uses a static permittivity of 26 to 196 by axis.", "The remaining notes are on the crystal's structure and ground state.", "r²SCAN binds monovalent Cu in oxides too weakly against divalent Cu and the metal, by about 0.1 eV for each Cu atom in our test against measurement. So it makes Cu₂O unstable against CuO and Cu, though the real one is stable.", "r²SCAN puts Cu's and Ag's filled d levels too high, so such a compound's gap is typically 0.8 to 1.5 eV too narrow, and can close.", "With spin–orbit coupling a gap in r²SCAN is usually too narrow, so it needn't be nearer the real one than the gap without."], "caution": "Some of these results are doubtful; see the notes after them.", "values": {"host_band_gap_eV": 2.88, "stable_charges": [1, -1], "transition_levels": [{"charges": "+1/-1", "above_valence_band_eV": 1.88, "below_conduction_band_eV": 0.99}], "formation_energy_with_fermi_level_at_valence_band_top_eV": {"+1": -0.69, "-1": 3.08}, "formation_energy_with_fermi_level_in_mid_gap_eV": 0.75, "growth_for_these_energies": {"favours_the_defect": "most", "chemical_potentials_from_elements_at_0_K_eV": {"Mg": -4.54, "Cu": 0.0}, "in_equilibrium_with": ["the phases into which the crystal would decompose, in its place", "elemental Cu", "solid Bi₂CuO₄ from the Materials Project", "solid BiSbO₄ from the Materials Project", "solid Bi₃SbO₇ from the Materials Project", "solid Cu₃Mg₂SbO₆ from OQMD"]}}, "structure": {"cell": {"a": 5.828, "b": 6.482, "c": 9.003, "beta": 126.53}, "sites": [["Bi", "4e", 0.257, 0.0576, 0.756], ["Cu", "2a", 0, 0, 0], ["Sb", "2d", 0.5, 0, 0.5], ["O", "4e", 0.1549, 0.1194, 0.4582], ["O", "4e", 0.3316, 0.7179, 0.4405], ["O", "4e", 0.362, 0.0478, 0.2347]], "relaxed_in": "r²SCAN", "starting_structure": "a calculated one from the Alexandria database"}, "ground_state": {"method": "r²SCAN", "program": "our DFT code", "energy_above_hull_meV_per_atom": 99, "magnetic_order": "none"}, "notes_on_the_results": {"notes": ["Aligned by the mean electrostatic potential, HSE06's valence-band top lies 0.93 eV below r²SCAN's, and its conduction-band bottom 0.17 eV above r²SCAN's, whose gap is 1.78 eV with the supercell's settings. These values leave out spin–orbit coupling, which narrows the ground state's gap by 0.37 eV. Unless it is said below, a deep level stays put while those edges move, so its depth changes by that edge's shift.", "The formation energies and levels are from single points in our DFT code with r²SCAN, at the same k-point, on the structures that VASP relaxed: the perfect cell's and the defect's at charges of +1, 0 and −1, and also as the trapped electron distorts it. The elements' energies are our DFT code's too, as the chemical potentials are. The structures, the spins, the orbitals that decide which states count and the relaxation that follows a capture are VASP's. So are r²SCAN's own gap and band edges above.", "The level (+1/−1) takes more than one electron at once (negative U), and there the charge 0 lies 0.43 eV higher with its electron self-trapped (and its self-interaction taken out).", "At a charge of +1, it has 4 O at 2.00 to 2.08 Å, where Cu had 2 O at 1.92 Å, and lies 0.6 Å off the site. At a charge of −1, it has 4 O at 1.94 to 2.21 Å, where Cu had 2 O at 1.92 Å, and one O atom has moved 1.2 Å towards the defect's site.", "These energies put the crystal 99 meV per atom above its competing phases of other formulas, so it is taken as level with them, which narrows the chemical potentials' range or fixes them.", "The following capture's numbers are only for information, and aren't settled, since one of its two states is never stable. At a charge of 0 the defect can capture a hole from the valence-band top, which frees 2.31 eV. The atoms then move, and give 1.08 eV to phonons, so the emission peaks at 1.23 eV. Of that relaxation, 0.28 eV is the correction for the cell's size, mostly for the ions' polarisation beyond it. The motion and its forces are only those within the cell. By the forces that set off that motion, the phonons' mean energy is 35 meV, and so the Huang–Rhys factor is 31. That makes the band 0.46 eV wide at half its height in the cold, and 0.60 eV at 300 K. The two states' parabolas cross 0.35 eV up, which is the classical barrier to capture without light. Any error in HSE06's gap passes into these energies. This capture is at the level (+1/0), 2.31 eV above the valence-band top and 0.56 eV below the conduction-band bottom. That isn't among the levels above, since the state at a charge of 0 misses being stable by 0.43 eV where it comes nearest. In that state the electron traps itself. 58% of its orbital is on one Bi, with 9% on one O nearby. The Bi's 6 bonds to O, of 2.26 to 2.54 Å, change by between −0.23 and +0.37 Å. The Bi moves 0.43 Å relative to those neighbours. Farther out, one Mg at 3.52 Å moves most, by 1.15 Å.", "With the Fermi level at the valence-band top, the formation energy is 1.63 eV at a charge of 0. By these runs that charge is never stable.", "O₂ is taken as no richer than at 1000 K and 1 bar, and all else is at 0 K. With the Fermi level less than 0.69 eV above the valence-band top its energy is below zero, so it would form until it had pushed the Fermi level back. No growth is in equilibrium with so unstable a crystal. Its own atoms' chemical potentials are on average 0.10 eV higher than those that are used, and one element's may be many times that, which would shift the formation energies, but not the levels.", "This Mg has its usual valence at a charge of +1, so at −1 the last electrons may be trapped on the host's atoms beside it, or lie in its own 3s shell. Only the nearest neighbours are listed, so longer bonds may be left out. In such a compound of Bi, HSE06's gap may be too wide as well as too narrow, and the levels' depths err with it. The edges' error also passes into the formation energies of charged states, and of those with a shallow or localised carrier."]}, "run_times": {"this_property": ["Our DFT code, r²SCAN single point (20 atoms, 36 k-points): 15 s on 4 vCPUs (AMD EPYC).", "Our DFT code, HSE06 single point with band energies (20 atoms, 36 k-points, bands at 4 k-points): 81 s on 16 vCPUs (AMD EPYC).", "Our DFT code, r²SCAN single point with band energies (20 atoms, 80 k-points, bands at 4 k-points): 35 s on 4 vCPUs (Intel Xeon).", "Our DFT code, r²SCAN DFPT Γ-point phonons, permittivity and Born charges with their ground state (20 atoms, 54 k-points, further k-points of its own for the field's response): 2.1 min on 16 vCPUs (Intel Xeon).", "Our DFT code, r²SCAN DFPT Γ-point phonons with their ground state (20 atoms, 224 k-points): 2.3 min on 16 vCPUs (AMD EPYC).", "pydefect, finite-size charge corrections, 22 runs: 2 to 6 s each on 4 vCPUs, summing to 61 s.", "Our DFT code, r²SCAN single point, 5 runs (80 atoms, 1 k-point): from 25 s to 72 s (spin-polarised) on 4 vCPUs (Intel Xeon), summing to 3.2 min.", "Our DFT code, r²SCAN single point with band energies (20 atoms, 80 k-points, bands at 14 k-points): 51 s on 4 vCPUs (Intel Xeon).", "Its runs, timed or not, include those on the perfect crystal, and any on an element, but not those behind its hull of competing phases."]}}